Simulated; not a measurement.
{"formula": "C14H9ClN4O2", "space_group": "P2_1", "property": "Bader charges", "method": {"name": "r²SCAN+rVV10, with Bader's analysis of the density", "program": "our DFT code", "known_error": "In our tests on over 100 crystals, our DFT code's and VASP's mean charges of an element differed by 0.01 e in the median, and by about 0.3 e at most, in perchlorates, where our DFT code's match a calculation with all the electrons."}, "notes": ["Sites are numbered by element in the order of the structure's list, and are given only where an element's atoms differ by 0.05 e or more.", "A Bader charge is not an oxidation state: in a salt it's usually smaller, and in an alloy it also counts how the atoms share the space.", "Our own script averages the atoms' charges, and gives any maximum of the density on a bond between two like atoms of a non-metal or metalloid to those atoms.", "The remaining notes are on the crystal's structure and ground state.", "In a crystal of molecules, the gap in r²SCAN+rVV10 was typically 35 to 45% narrower than by G₀W₀ in our tests."], "structure": {"cell": {"a": 7.533, "b": 6.809, "c": 12.357, "beta": 91.23}, "sites": [["C", "2a", 0.0252, -0.0019, 0.3747], ["C", "2a", 0.0855, 0.3951, 0.1375], ["C", "2a", 0.0751, 0.0728, 0.4755], ["C", "2a", 0.145, 0.393, 0.032], ["C", "2a", 0.152, 0.958, 0.2979], ["C", "2a", 0.1973, 0.4419, 0.2248], ["C", "2a", 0.2526, 0.1095, 0.5], ["C", "2a", 0.3222, 0.441, 0.0127], ["C", "2a", 0.3294, 0, 0.3201], ["C", "2a", 0.3733, 0.4885, 0.2048], ["C", "2a", 0.3775, 0.0769, 0.4212], ["C", "2a", 0.3892, 0.4359, 0.9032], ["C", "2a", 0.4351, 0.4892, 0.0999], ["C", "2a", 0.4503, 1.0005, 0.1351], ["H", "2a", -0.0253, 0.1036, 0.5346], ["H", "2a", 0.0562, 0.3538, 0.9654], ["H", "2a", 0.113, 0.4691, 0.6446], ["H", "2a", 0.1135, 0.8925, 0.221], ["H", "2a", 0.1479, 0.4394, 0.3065], ["H", "2a", 0.2956, 0.1687, 0.5777], ["H", "2a", 0.3382, 0.0741, 0.0979], ["H", "2a", 0.4626, 0.5214, 0.2722], ["H", "2a", 0.4269, 0.0231, 0.9139], ["O", "2a", 0.3623, 0.7337, 0.622], ["O", "2a", 0.3774, 0.5931, 0.465], ["N", "2a", 0.2945, 0.3583, 0.818], ["N", "2a", 0.3861, 0.3716, 0.7308], ["N", "2a", 0.4398, 0.6378, 0.5543], ["N", "2a", 0.4578, 0.9595, 0.2419], ["Cl", "2a", 0.1334, 0.8341, 0.8381]], "relaxed_in": "r²SCAN+rVV10", "starting_structure": "a measured one from the Crystallography Open Database"}, "values": {"mean_charges_e": {"C": 0.11, "H": 0.1, "O": -0.48, "N": -0.31, "Cl": -0.24}, "charges_of_unlike_sites_e": {"C1": 0.0, "C2": 0.03, "C3": 0.0, "C4": 0.0, "C5": 0.01, "C6": 0.0, "C7": 0.02, "C8": 0.0, "C9": 0.41, "C10": -0.03, "C11": 0.25, "C12": 0.48, "C13": -0.03, "C14": 0.41, "H1": 0.09, "H2": 0.08, "H3": 0.11, "H4": 0.08, "H5": 0.08, "H6": 0.13, "H7": 0.14, "H8": 0.1, "H9": 0.07, "N1": -0.6, "N2": -0.1, "N3": 0.38, "N4": -0.93}, "mean_basin_volumes_Å3": {"C": 10.5, "H": 6.3, "O": 16.1, "N": 10.9, "Cl": 31.0}}, "ground_state": {"method": "r²SCAN+rVV10", "program": "our DFT code", "energy_above_hull_meV_per_atom": 420, "magnetic_order": "none"}, "notes_on_the_results": {"notes": ["The basins leave out 2% of the cell, where the density is under 0.001 electrons per bohr³.", "The remaining notes are on the crystal's structure and ground state.", "Its volume ends 7% smaller than in the measured structure from which it began. The calculation leaves out thermal and zero-point expansion."]}, "run_times": {"this_property": ["Our DFT code, r²SCAN+rVV10 single point with Bader charges (60 atoms, 64 k-points): 50 s on 16 vCPUs (AMD EPYC)."]}}